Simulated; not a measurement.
{"formula": "Ti3Ni4Sb4", "space_group": "I-42m", "property": "elastic stiffness", "method": {"name": "r²SCAN, from the stresses under strains of about 1% with the atoms relaxed, at 0 K", "program": "dft", "known_error": "In our tests of r²SCAN on semiconductors and insulators without moments, the bulk modulus was typically 6% from the measured one (167 crystals), and the shear modulus 4%, mostly too high (57)."}, "notes": ["The constants are the independent ones, in Voigt's notation, with x along a and y in the plane of a and b.", "The first three moduli are a polycrystal's, as Hill's means of Reuss's and Voigt's bounds, and they give the sound speeds and the Debye temperature. The hydrostatic bulk modulus is a single crystal's, in the limit of zero pressure. The minimum conductivity is Cahill's estimate of what vibrations alone would carry in the same solid fully disordered, at high temperature, and isn't the crystal's.", "An elastically stable crystal can still have unstable vibrations.", "The values leave out spin–orbit coupling."], "caution": "The crystal's structure or ground state is in some doubt; see the notes after the results.", "structure": {"cell": {"a": 5.878, "c": 11.621}, "sites": [["Ti", "2a", 0, 0, 0], ["Ti", "4d", 0, 0.5, 0.25], ["Ni", "8i", 0.236, 0.236, 0.1295], ["Sb", "4c", 0, 0.5, 0], ["Sb", "4e", 0, 0, 0.2641]], "relaxed_in": "r²SCAN", "starting_structure": "a calculated one from the Open Quantum Materials Database"}, "values": {"bulk_modulus_GPa": 125, "shear_modulus_GPa": 68.8, "young_modulus_GPa": 175, "poisson_ratio": 0.27, "elastically_stable": true, "elastic_constants_GPa": {"C11": 216, "C12": 83.4, "C13": 80.7, "C33": 209, "C44": 69.4, "C66": 74.0}, "density_g_per_cm3": 7.16, "hydrostatic_bulk_modulus_GPa": 125, "bulk_modulus_bounds_GPa": [125, 126], "shear_modulus_bounds_GPa": [68.8, 68.9], "universal_anisotropy_index": 0.01, "bulk_over_shear_modulus": 1.82, "young_moduli_along_x_y_z_GPa": [170, 170, 165], "linear_compressibilities_along_x_y_z_per_TPa": [2.59, 2.59, 2.79], "longitudinal_sound_speed_km_per_s": 5.51, "transverse_sound_speed_km_per_s": 3.1, "mean_sound_speed_km_per_s": 3.45, "debye_temperature_K": 390, "minimum_lattice_thermal_conductivity_W_per_m_K": 0.94}, "ground_state": {"method": "r²SCAN", "program": "dft", "energy_above_hull_meV_per_atom": 0, "magnetic_order": "none"}, "notes_on_the_results": {"notes": ["The remaining notes are on the crystal's structure and ground state.", "Without spin–orbit coupling, a narrow gap in r²SCAN of a compound of Sb, Te, Hg or Tl can be too wide as well as too narrow."]}, "run_times": {"this_property": ["r²SCAN relaxation in a fixed cell for the elastic constants, 5 runs (11 atoms, 245 k-points): from 13 s (2 steps) to 41 s (4 steps) on 16 vCPUs (AMD EPYC), summing to 2.6 min."]}}